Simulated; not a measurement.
{"property": "binding energies and charge levels of a defect pair", "host": "monoclinic HfO₂", "formula": "HfO2", "space_group": "P2_1/c", "defect": "F on a site of O next to Sr on a site of Hf", "symbol": "F_O–Sr_Hf", "method": "The defects' values and the gaps are calculated by DFT, and not measured. The main ones are the hybrid HSE06's, with PBE0's and r²SCAN's beside them where those were obtained. The program is the DFT code, a plane-wave PAW code, at 420 eV, with one mean-value k-point in each supercell. In every functional the cell is held at r²SCAN's lattice, and the host's sites and the distances between them are r²SCAN's. At each charge r²SCAN relaxed many starts in the small cell (sites, bonds made or broken, spins and random moves), and the best of those in the main cell. HSE06 then relaxed the best few at the charges that might be stable, with further starts where a carrier might settle on one atom. PBE0, whose gap is wider, relaxed HSE06's lowest states again. Charged cells have Kumagai and Oba's correction (Phys. Rev. B 89, 195205), by our own code, with the static permittivity. Band edges are the perfect crystal's in the same functional, a hybrid's from a coarse mesh plus r²SCAN's change to a fine one, and they aren't shifted to the measured gap. As a check of the size, r²SCAN's lowest structures were relaxed again in the large cell. There is no spin–orbit coupling, dispersion term or vibrational energy. Each run's spin is collinear and fixed. Open shells with no net spin were tried only on dangling bonds in a covalent crystal, or where some moments had turned over by themselves. Holes on separate anions were mostly tried only with parallel spins, so their net spin is undecided.", "known_error": "Against 60 measured levels of pairs, most of them in Si and none a deep one in an oxide, this method's HSE06 missed by 0.09 eV on average and by at most 0.42, so close levels or spins may be in the wrong order, and 14 of the 60 came out metastable or at or beyond a band's edge. Against 18 measured binding energies HSE06 missed by 0.21 eV on average and by at most 0.74, nearly always binding too strongly. Other functionals' values weren't checked against measurements. Levels in wide-gap oxides and nitrides are probably less sure, since they move with the share of exact exchange. The large cell moved about 95% of r²SCAN's levels and bindings by 0.09 eV or less, though it tends to move a layered host's further. Searching 61 defects again, with three times the random moves, found a lower state in HSE06 for 5 of them, by 0.2 to 0.5 eV, and at 7 of 183 stable charges.", "definitions": "The two parts are nearest neighbours of their kinds of site, and an interstitial lies beside its partner or on an atom beside it. A binding energy is the separate parts' energy less the pair's, so it's positive where they attract. At a fixed charge the parts share it in the cheapest way that their counted states allow, which may leave a hole (h⁺) or an electron (e⁻) to the crystal. At a given Fermi level each has its own stable charge, and electrons come and go at that level. A neutral defect is the lowest of its neutral state and its charged ones with their carriers given to the crystal, at the band's edge or self-trapped. Each charge has the lowest sites, shape and spin that were found for it, so a level may join states on unlike sites. Levels are thermodynamic. Stable charges, structures and unlabelled values are HSE06's. A level at or just beyond an edge is of a localised state, and may lie inside the real gap, above all where HSE06's is too narrow. Another functional's values are for the same charges, from its own valence band, and may lie outside its own gap. They're left out where no such state was obtained in it, or its lowest isn't counted. A state isn't counted if a carrier has over 30% of its weight spread on the far half of the atoms, so shallow, hydrogen-like levels are missing, and such a donor or acceptor shows as charged across the gap. Nor is one in which the host breaks down at an extreme charge, by joining its anions with more holes than the parts bring or by further atoms leaving their sites, though most that have a milder charge's shape do count, as do most pairs with v_O at +2. Such states weren't searched in full. A state's energy is its cell's less the perfect cell's, with its electrons exchanged at the valence band's top and no reservoir for its atoms. Its nearest atoms are in Å from its middle. An atom's moment is the spin in its share of the cell, which can be a neighbour's dangling bond's. A small v is a vacancy.", "notes_with_values_in_HSE06_unless_they_name_another_method": ["Some of these results are doubtful; see the notes after them."], "band_gap_eV": {"HSE06": 5.69, "PBE0": 6.45, "r2SCAN": 4.59}, "binding_energies": {"at_fixed_charge": [{"reaction": "F_O(+1) + Sr_Hf(+1) → F_O–Sr_Hf(+2)", "binding_eV": {"HSE06": 0.42, "r2SCAN": 0.14, "r2SCAN_in_the_large_cell": 0.09}}, {"reaction": "F_O(+1) + Sr_Hf(0) → F_O–Sr_Hf(+1)", "binding_eV": {"HSE06": 0.66, "PBE0": 0.65, "r2SCAN": 0.64, "r2SCAN_in_the_large_cell": 0.66}}, {"reaction": "F_O(+1) + Sr_Hf(-2) → F_O–Sr_Hf(-1)", "binding_eV": {"HSE06": 1.01, "PBE0": 1.01, "r2SCAN": 0.99, "r2SCAN_in_the_large_cell": 1.0}}], "by_fermi_level_in_HSE06": [{"fermi_level": "the host's own trapped hole's", "reaction": "F_O(+1) + Sr_Hf(+2) + e⁻ → F_O–Sr_Hf(+2)", "binding_eV": {"HSE06": 0.14}}, {"fermi_level": "mid-gap", "reaction": "F_O(+1) + Sr_Hf(-2) → F_O–Sr_Hf(-1)", "binding_eV": {"HSE06": 1.01}}, {"fermi_level": "the conduction band's bottom", "reaction": "F_O(-1) + Sr_Hf(-2) → F_O–Sr_Hf(-1) + 2 e⁻", "binding_eV": {"HSE06": 0.81}}], "between_neutral_defects_in_HSE06": {"binding_eV": {"HSE06": 5.04}, "with_their_carriers_in_the_crystal": []}, "further_apart_in_r2SCAN": {"charge": -1, "about": "Some pairings beyond nearest neighbours, on the nearest pair's kinds of site, each relaxed once at its spin, with no search. A negative energy means that it's bound more strongly.", "pairings": [{"sites_apart_Å": 3.57, "energy_above_the_nearest_pair_eV": {"r2SCAN": 0.56}}, {"sites_apart_Å": 3.73, "energy_above_the_nearest_pair_eV": {"r2SCAN": 0.68}}, {"sites_apart_Å": 3.92, "energy_above_the_nearest_pair_eV": {"r2SCAN": 0.61}}, {"sites_apart_Å": 4.28, "energy_above_the_nearest_pair_eV": {"r2SCAN": 0.65}}, {"sites_apart_Å": 4.52, "energy_above_the_nearest_pair_eV": {"r2SCAN": 0.63}}, {"sites_apart_Å": 4.77, "energy_above_the_nearest_pair_eV": {"r2SCAN": 0.6}}, {"sites_apart_Å": 4.87, "energy_above_the_nearest_pair_eV": {"r2SCAN": 0.68}}, {"sites_apart_Å": 4.98, "energy_above_the_nearest_pair_eV": {"r2SCAN": 0.66}}]}}, "stable_charges_in_HSE06": [2, 1, -1], "charge_transition_levels": [{"transition": "(+2/+1)", "above_valence_band_eV": {"HSE06": 0.35, "r2SCAN": -0.58, "r2SCAN_in_the_large_cell": -0.65}, "below_conduction_band_in_HSE06_eV": 5.33}, {"transition": "(+1/-1)", "above_valence_band_eV": {"HSE06": 1.03, "PBE0": 1.41, "r2SCAN": 0.23, "r2SCAN_in_the_large_cell": 0.25}, "below_conduction_band_in_HSE06_eV": 4.66}], "levels_of_metastable_charges_between": [{"transition": "(+1/0)", "above_valence_band_eV": {"HSE06": 1.14, "r2SCAN": 0.2}, "below_conduction_band_in_HSE06_eV": 4.54}, {"transition": "(0/-1)", "above_valence_band_eV": {"HSE06": 0.92, "r2SCAN": 0.27}, "below_conduction_band_in_HSE06_eV": 4.77}], "levels_at_or_just_beyond_an_edge_in_HSE06": [{"transition": "(-1/-2)", "above_valence_band_eV": {"HSE06": 5.76, "PBE0": 6.16, "r2SCAN": 4.91, "r2SCAN_in_the_large_cell": 4.92}, "below_conduction_band_in_HSE06_eV": -0.07, "below_conduction_band_in_PBE0_eV": 0.29}], "parts_alone": {"F_O": {"stable_charges_in_HSE06": [1, 0, -1], "charge_transition_levels": [{"transition": "(+1/0)", "above_valence_band_eV": {"HSE06": 5.53, "PBE0": 5.93}, "below_conduction_band_in_HSE06_eV": 0.16}, {"transition": "(0/-1)", "above_valence_band_eV": {"HSE06": 5.65, "PBE0": 6.05}, "below_conduction_band_in_HSE06_eV": 0.04}]}, "Sr_Hf": {"stable_charges_in_HSE06": [2, 1, 0, -2], "charge_transition_levels": [{"transition": "(+2/+1)", "above_valence_band_eV": {"HSE06": 0.38, "PBE0": 0.76, "r2SCAN": -0.19, "r2SCAN_in_the_large_cell": -0.18}, "below_conduction_band_in_HSE06_eV": 5.3}, {"transition": "(+1/0)", "above_valence_band_eV": {"HSE06": 0.59, "PBE0": 0.97, "r2SCAN": -0.08, "r2SCAN_in_the_large_cell": -0.08}, "below_conduction_band_in_HSE06_eV": 5.1}, {"transition": "(0/-2)", "above_valence_band_eV": {"HSE06": 1.21, "PBE0": 1.59, "r2SCAN": 0.41, "r2SCAN_in_the_large_cell": 0.42}, "below_conduction_band_in_HSE06_eV": 4.48}], "levels_of_metastable_charges_between": [{"transition": "(0/-1)", "above_valence_band_eV": {"HSE06": 1.33, "PBE0": 1.72, "r2SCAN": 0.38, "r2SCAN_in_the_large_cell": 0.38}, "below_conduction_band_in_HSE06_eV": 4.36}, {"transition": "(-1/-2)", "above_valence_band_eV": {"HSE06": 1.08, "PBE0": 1.47, "r2SCAN": 0.44, "r2SCAN_in_the_large_cell": 0.46}, "below_conduction_band_in_HSE06_eV": 4.6}]}}, "states": [{"method": "HSE06", "charge": 2, "stable_for_fermi_levels_eV": [0.0, 0.35], "net_spin_μB": 1, "structure": "One O lies between the sites, with 1 O at 1.45 Å, 2 Hf at 2.09 to 2.77 Å and 1 Sr at 2.54 Å. One Sr lies on a 7-fold site of Hf, with 1 F at 2.30 Å and 6 O at 2.37 to 2.54 Å. One F lies on a 3-fold site of O, with 2 Hf at 2.07 to 2.22 Å, 1 Sr at 2.30 Å and 2 O at 2.44 to 2.62 Å. A 3-fold site of O is empty, 1.54 Å from the O, 1.86 Å from the Sr and 2.90 Å from the F. Its largest moments, in μB, are 0.75 on O and 0.16 on O.", "energy_eV": {"HSE06": 11937.678}, "of_which_Kumagai_Oba_correction_eV": 0.156, "nearest_atoms": ["O 0.10 -1.95 0.41", "Sr -0.97 0.31 -0.04", "F 0.22 2.17 -0.69", "O 0.07 -3.02 -0.57", "Hf 1.96 3.25 -0.37", "Hf 2.00 -2.11 -0.44", "Hf -0.63 2.80 -2.64", "O 2.72 -0.92 1.16", "Hf 1.45 0.23 2.41", "O -0.19 1.24 2.00", "O -2.05 -1.13 -1.58", "O -2.34 -1.13 1.32", "O 1.11 3.84 -2.24", "O -2.15 1.68 -1.70", "O 0.94 -1.19 -2.05", "O -2.71 1.71 1.10", "O 0.23 -1.32 2.95", "O -0.37 -4.07 1.97", "O 0.67 4.64 0.35", "O 0.54 1.27 -3.28", "Hf -1.46 -2.47 2.64", "O 2.45 1.71 1.04", "O 2.90 1.62 -1.57", "O -1.68 4.27 -1.38", "O 2.54 -3.52 1.02", "O -4.19 -1.22 -2.27"], "next_state_found": {"method": "HSE06", "higher_by_eV": {"HSE06": 0.3}, "net_spin_μB": 1, "structure": "One Sr lies on a 7-fold site of Hf, with 1 F at 2.31 Å and 6 O at 2.36 to 2.46 Å. One F lies on a 3-fold site of O, with 2 Hf at 2.08 to 2.22 Å, 1 Sr at 2.31 Å and 3 O at 2.45 to 2.69 Å. Those two atoms are 2.31 Å apart. Of the host's other atoms, these have drawn together: O–O from 2.53 to 1.46 Å. Of the host's other atoms, these have drawn apart: O–Hf from 2.05 to 2.69 Å. Its largest moments, in μB, are 0.56 on O and 0.41 on O."}}, {"method": "HSE06", "charge": 1, "stable_for_fermi_levels_eV": [0.35, 1.03], "net_spin_μB": 0, "structure": "One O lies between the sites, with 1 O at 1.45 Å, 2 Hf at 2.08 to 2.78 Å and 1 Sr at 2.56 Å. One Sr lies on a 7-fold site of Hf, with 1 F at 2.29 Å and 6 O at 2.29 to 2.56 Å. One F lies on a 3-fold site of O, with 2 Hf at 2.07 to 2.22 Å, 1 Sr at 2.29 Å and 2 O at 2.44 to 2.64 Å. A 3-fold site of O is empty, 1.53 Å from the O, 1.85 Å from the Sr and 2.91 Å from the F.", "energy_eV": {"HSE06": 11938.032}, "of_which_Kumagai_Oba_correction_eV": 0.006, "nearest_atoms": ["O 0.12 -1.96 0.40", "Sr -0.96 0.32 0.00", "F 0.20 2.17 -0.70", "O 0.08 -3.03 -0.57", "Hf 1.94 3.24 -0.39", "Hf 2.01 -2.12 -0.46", "Hf -0.68 2.75 -2.65", "O 2.72 -0.93 1.15", "O -1.89 -1.11 -1.53", "O -0.19 1.24 2.03", "Hf 1.45 0.22 2.41", "O -2.35 -1.14 1.30", "O 1.09 3.81 -2.26", "O -2.19 1.65 -1.70", "O -2.71 1.71 1.10", "O 0.99 -1.24 -2.09", "O 0.22 -1.33 2.93", "O -0.38 -4.07 1.96", "O 0.66 4.63 0.33", "O 0.53 1.24 -3.28", "Hf -1.48 -2.48 2.61", "O 2.43 1.70 1.03", "O 2.88 1.61 -1.59", "O -1.70 4.25 -1.39", "O 2.53 -3.53 1.00"], "next_state_found": {"method": "HSE06", "higher_by_eV": {"HSE06": 0.04}, "net_spin_μB": 0, "structure": "One O lies between the sites, with 1 O at 1.45 Å, 3 Hf at 2.25 to 2.85 Å and 1 Sr at 2.44 Å. One Sr lies on a 7-fold site of Hf, with 1 F at 2.29 Å and 7 O at 2.29 to 3.11 Å. One F lies on a 3-fold site of O, with 2 Hf at 2.07 to 2.21 Å, 1 Sr at 2.29 Å and 2 O at 2.44 to 2.66 Å. A 3-fold site of O is empty, 1.11 Å from the O, 1.90 Å from the Sr and 2.93 Å from the F."}}, {"method": "HSE06", "charge": 0, "stable_for_fermi_levels_eV": null, "net_spin_μB": 1, "structure": "One F lies on a 3-fold site of O, with 2 Hf at 2.07 to 2.21 Å, 1 Sr at 2.29 Å and 3 O at 2.43 to 2.67 Å. One Sr lies on a 7-fold site of Hf, with 1 F at 2.29 Å and 6 O at 2.30 to 2.46 Å. Those two atoms are 2.29 Å apart. Its largest moments, in μB, are 0.56 on O and 0.40 on O.", "energy_eV": {"HSE06": 11939.175}, "of_which_Kumagai_Oba_correction_eV": 0}, {"method": "HSE06", "charge": -1, "stable_for_fermi_levels_eV": [1.03, 5.69], "net_spin_μB": 0, "structure": "One F lies on a 3-fold site of O, with 2 Hf at 2.07 to 2.20 Å, 1 Sr at 2.30 Å and 3 O at 2.43 to 2.66 Å. One Sr lies on a 7-fold site of Hf, with 6 O at 2.26 to 2.44 Å and 1 F at 2.30 Å. Those two atoms are 2.30 Å apart.", "energy_eV": {"HSE06": 11940.092}, "of_which_Kumagai_Oba_correction_eV": 0.179, "nearest_atoms": ["F 0.63 0.90 -0.35", "Sr -0.63 -0.90 0.35", "Hf 2.42 1.89 -0.06", "Hf -0.21 1.43 -2.32", "O 1.39 -1.86 0.70", "O -1.41 -2.41 -1.20", "O -1.86 -2.48 1.64", "O 0.21 -0.07 2.44", "O -2.32 0.43 1.47", "O 1.57 2.47 -1.95", "O -1.77 0.36 -1.39", "O 1.14 3.31 0.65", "O 0.98 -0.12 -2.91", "O -1.23 2.93 -1.05", "O 3.35 0.27 -1.26", "O 2.96 0.38 1.35"], "next_state_found": {"method": "HSE06", "higher_by_eV": {"HSE06": 0.08}, "net_spin_μB": 0, "structure": "One F lies on a 3-fold site of O, with 2 Hf at 2.15 Å, 1 Sr at 2.42 Å and 6 O at 2.62 to 2.77 Å. One Sr lies on a 7-fold site of Hf, with 6 O at 2.27 to 2.45 Å and 1 F at 2.42 Å. Those two atoms are 2.42 Å apart."}}, {"method": "HSE06", "charge": -2, "stable_for_fermi_levels_eV": null, "net_spin_μB": 1, "structure": "One F lies on a 3-fold site of O, with 2 Hf at 2.11 to 2.18 Å, 1 Sr at 2.30 Å and 3 O at 2.43 to 2.67 Å. One Sr lies on a 7-fold site of Hf, with 6 O at 2.26 to 2.44 Å and 1 F at 2.30 Å. Those two atoms are 2.30 Å apart. Its largest moments, in μB, are 0.28 on Hf.", "energy_eV": {"HSE06": 11945.849}, "of_which_Kumagai_Oba_correction_eV": 0.487}, {"method": "HSE06", "charge": -3, "stable_for_fermi_levels_eV": null, "net_spin_μB": 0, "structure": "One Sr lies on a 7-fold site of Hf, with 6 O at 2.25 to 2.44 Å and 1 F at 2.30 Å. One F lies on a 3-fold site of O, with 2 Hf at 2.15 to 2.16 Å, 1 Sr at 2.30 Å and 4 O at 2.42 to 2.78 Å. Those two atoms are 2.30 Å apart.", "energy_eV": {"HSE06": 11951.722}, "of_which_Kumagai_Oba_correction_eV": 0.957}, {"method": "HSE06", "charge": -4, "stable_for_fermi_levels_eV": null, "net_spin_μB": 1, "structure": "One F lies 0.64 Å from a 3-fold site of O, with 2 Hf at 2.05 to 2.31 Å, 1 Sr at 2.28 Å and 3 O at 2.37 to 2.58 Å. One Sr lies on a 7-fold site of Hf, with 6 O at 2.25 to 2.47 Å and 1 F at 2.28 Å. Those two atoms are 2.28 Å apart. Its largest moments, in μB, are 0.27 on Hf.", "energy_eV": {"HSE06": 11957.978}, "of_which_Kumagai_Oba_correction_eV": 1.572}, {"method": "HSE06", "charge": -5, "stable_for_fermi_levels_eV": null, "net_spin_μB": 0, "structure": "One F lies 0.83 Å from a 3-fold site of O, with 2 Hf at 2.05 to 2.35 Å, 1 Sr at 2.30 Å and 3 O at 2.32 to 2.54 Å. One Sr lies on a 7-fold site of Hf, with 6 O at 2.25 to 2.50 Å and 1 F at 2.30 Å. Those two atoms are 2.30 Å apart.", "energy_eV": {"HSE06": 11963.995}, "of_which_Kumagai_Oba_correction_eV": 2.354}], "search": {"charges_tried": [-5, -4, -3, -2, -1, 0, 1, 2], "r2SCAN_relaxations_in_the_small_cell": 424, "r2SCAN_relaxations_in_the_main_cell": 41, "HSE06_relaxations": 38}, "host_crystal": {"lattice": "relaxed in r²SCAN", "primitive_cell_Å": ["5.1140 0.0000 -0.0063", "0.0000 5.1815 0.0000", "-0.8642 0.0000 5.2243"], "atoms_Å": ["Hf 0.8923 0.2168 1.5230", "Hf 3.3574 4.9648 3.6950", "Hf 3.7896 2.8075 1.0828", "Hf 0.4602 2.3740 4.1351", "O -0.1845 3.8465 2.7241", "O 4.4343 1.3350 2.4938", "O 4.0022 1.2557 5.1060", "O 0.2476 3.9258 0.1120", "O 1.6318 0.8613 3.4243", "O 2.6180 4.3202 1.7937", "O 2.1859 3.4521 4.4058", "O 2.0639 1.7294 0.8121"], "static_permittivity_in_r2SCAN_xx_yy_zz": [19.8, 18.3, 15.0], "supercells": {"small": {"atoms": 96, "nearest_image_Å": 10.6}, "main": {"atoms": 144, "nearest_image_Å": 12.4, "matrix": [[-1, 2, -1], [1, 2, 1], [2, -1, -1]], "k_point": [0.23, -0.23, -0.208]}, "large": {"atoms": 288, "nearest_image_Å": 15.9}}}, "notes_on_the_results": {"notes_with_values_in_HSE06_unless_they_name_another_method": ["F_O–Sr_Hf(+2) has more of the host's atoms off their sites than at -1, so its further carriers may be held by the rearranged host as much as by the defect.", "F_O–Sr_Hf(+2) wasn't searched in full, and its shape wasn't carried to further charges.", "F_O–Sr_Hf(+1) has more of the host's atoms off their sites than at -1, so its further carriers may be held by the rearranged host as much as by the defect.", "As the cell gives it, F_O would also take the charge -2 within 0.3 eV of the conduction band. That isn't counted, as those electrons may be the host's own, and so may those of any level as near to that band.", "Sr_Hf(+2) has more bonds between the host's anions than at -2, so its further holes may be held by the rearranged host as much as by the defect.", "Sr_Hf(+1) has more bonds between the host's anions than at -2, so its further holes may be held by the rearranged host as much as by the defect.", "Sr_Hf(0) has more of the host's atoms off their sites than at -2, so its further carriers may be held by the rearranged host as much as by the defect.", "In HSE06 the host traps a hole by itself, 0.10 eV from the band's edge, so a further one that a defect holds no more than 0.05 eV deeper isn't counted."]}, "run_times": ["search of many r²SCAN relaxations, four at a time, in the small cell, 12 runs (96 atoms): 1,970 to 4,415 s each on 16 vCPUs (AMD EPYC).", "r²SCAN relaxation, in the main cell, 50 runs: 76 to 775 s each on 8 vCPUs (AMD EPYC, Intel Xeon).", "HSE06 band edges, in the primitive cell (12 atoms): 17 s on 32 vCPUs (AMD EPYC).", "r²SCAN band edges, in the primitive cell, 2 runs (12 atoms): 8 to 42 s each on 32 vCPUs (AMD EPYC).", "HSE06 relaxation, in the main cell, 39 runs: 7 to 38 s each on one H100.", "r²SCAN relaxation, in the large cell: 94 s on 32 vCPUs (AMD EPYC).", "r²SCAN relaxation, in the large cell, 5 runs: 6 to 16 s each on one H100.", "PBE0 relaxation, in the main cell, 6 runs: 7 to 14 s each on one H100.", "PBE0 band edges, in the primitive cell (12 atoms): 15 s on 32 vCPUs (AMD EPYC)."]}